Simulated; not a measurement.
{"formula": "Tb2CdGe2", "space_group": "P4/mbm", "property": "plasma frequency and Fermi velocity", "method": {"name": "r²SCAN", "program": "Our DFT code and BoltzTraP2 26.3.1", "known_error": "In our tests on 28 metals, its plasma frequencies missed the measured ones by 13% in the median and were mostly too high, most of all in the magnets Fe and FeSn, at 1.7 and 2.6 times the measured."}, "notes": ["BoltzTraP2 interpolated the bands from 110 irreducible k-points. The sums over the Fermi surface are at 300 K, without spin–orbit coupling. The plasma frequency is Drude's, unscreened. All electrons are taken to have one mean free path λ, which isn't calculated. Correlations that make electrons heavier are left out.", "The remaining notes are on the crystal's structure and ground state.", "Tb is calculated as trivalent, with its 4f electrons held in the core, so their moment and levels are left out. Its PAW file is pslibrary's, regenerated with an added f projector that was set by agreement with VASP."], "structure": {"cell": {"a": 7.303, "c": 4.2}, "sites": [["Tb", "4g", 0.1788, 0.6788, 0], ["Cd", "2b", 0, 0, 0.5], ["Ge", "4h", 0.3791, 0.8791, 0.5]], "relaxed_in": "r²SCAN", "starting_structure": "a calculated one from the Open Quantum Materials Database"}, "values": {"plasma_frequency_eV": 2.89, "rms_fermi_velocity_1e5_m_per_s": 4.95, "resistivity_times_mean_free_path_1e-16_ohm_m2": 30.7, "lowest_plasma_frequency_eV": 2.6, "highest_plasma_frequency_eV": 3.41, "resistivity_times_mean_free_path_along_best_axis_1e-16_ohm_m2": 20.6, "resistivity_times_mean_free_path_along_worst_axis_1e-16_ohm_m2": 40.8}, "ground_state": {"method": "r²SCAN", "program": "our DFT code", "energy_above_hull_meV_per_atom": 0, "magnetic_order_without_4f_moments": "none"}, "notes_on_the_results": {"notes": ["The plasma frequency is 2.60 eV in the ab plane and 3.41 along c, with a root mean square of 2.89. On their own k-mesh, these sums have 0.29 states per eV and atom at the Fermi level.", "The resistivity times λ is 40.8 × 10⁻¹⁶ Ω m² in the ab plane and 20.6 along c, with a harmonic mean of 30.7."]}, "run_times": {"this_property": ["Our DFT code, r²SCAN single point with band energies (10 atoms, 192 k-points, bands at 48 k-points): 23 s on 4 vCPUs (AMD EPYC).", "Our DFT code, r²SCAN single point with band energies, 2 runs (10 atoms, 192 k-points): 12 s (bands at 110 k-points) and 19 s (bands at 320 k-points) on 16 vCPUs (AMD EPYC).", "BoltzTraP2, band interpolation and Boltzmann transport, 2 runs (10 atoms, 7 bands): 5 s (48 irreducible k-points) and 5 s (110 irreducible k-points) on 4 vCPUs (AMD EPYC).", "Together these used 10 vCPU-minutes."]}}